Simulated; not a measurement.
{"material": "amorphous Ni₆₃B₃₇", "nominal_atomic_percent": {"B": 37.0, "Ni": 63.0}, "how_its_cells_were_made": "The learned potential PET-MAD-S 1.6 cooled 6 melts of about 100 atoms (starting temperature 2200 to 2500 K) at 61 to 68 K/ps, with its pressure corrected to DFT's, to 45% of their starting temperature, and then to 300 K in a few ps. VASP, in r²SCAN at one k-point, without spin, then relaxed each glass's atoms and volume at 0 K. So fast a quench leaves more disorder than a real glass has, and the composition may really crystallise or unmix.", "cell": "Number 2 of 6. One cell's values scatter about the glass's.", "atoms_in_the_cell": {"B": 38, "Ni": 64}, "structure": {"method": "A learned potential's quench, relaxed in r²SCAN by VASP.", "cubic_cell_side_angstrom": 9.658, "positions_angstrom": {"B": [[0.95, 9.52, 6.82], [5.13, 4.82, 2.34], [4.46, 7.27, 3.76], [6.14, 8.38, 1.33], [4.83, 3.72, 9.47], [2.93, 9.53, 8.95], [3.16, 1.66, 5.38], [1.49, 3.75, 2.73], [1.6, 6.11, 5.42], [0.15, 6.59, 6.38], [3.81, 3.38, 4.99], [7.1, 1.22, 6.33], [9.14, 6.38, 3.02], [7.83, 8.85, 4.27], [6.22, 4.22, 8.39], [3.63, 6.04, 2.79], [6.87, 4.34, 5.45], [8.6, 6.31, 7.61], [7.65, 1.19, 0.57], [4.21, 0.28, 5.03], [4.08, 1.14, 1.72], [9.24, 2.99, 7.57], [8.22, 1.02, 2.26], [4.77, 6.38, 6.7], [3.36, 3.98, 8.58], [0.25, 1.48, 4.57], [7.74, 7.12, 3.97], [7.35, 9.22, 7.23], [5.52, 7.63, 9.47], [5.0, 2.73, 7.82], [1.46, 6.22, 0.72], [2.72, 6.4, 9.15], [8.44, 4.21, 1.05], [1.19, 1.99, 0.55], [7.62, 3.74, 3.94], [1.81, 9.0, 2.99], [2.3, 4.45, 5.53], [9.02, 7.96, 0.2]], "Ni": [[9.07, 6.06, 1.05], [7.33, 1.32, 4.06], [8.35, 1.16, 7.97], [0.58, 4.52, 6.51], [9.38, 0.2, 0.8], [4.87, 5.78, 8.72], [8.0, 8.07, 2.04], [9.01, 2.53, 0.11], [2.9, 5.52, 7.31], [6.48, 4.71, 0.67], [6.18, 9.36, 5.5], [5.19, 1.96, 5.86], [0.89, 4.21, 0.91], [5.23, 6.68, 1.66], [6.16, 0.67, 1.89], [3.84, 9.2, 3.07], [6.89, 5.57, 7.07], [1.89, 0.15, 4.85], [3.37, 4.15, 3.23], [8.83, 0.2, 5.75], [3.64, 1.86, 9.15], [5.63, 0.65, 7.81], [0.9, 1.83, 6.52], [7.14, 5.49, 2.85], [7.41, 6.78, 9.2], [5.02, 4.33, 6.44], [8.49, 5.47, 4.97], [6.0, 6.35, 4.97], [7.42, 2.87, 2.11], [2.68, 2.62, 1.61], [2.45, 7.45, 3.99], [8.43, 4.51, 8.63], [4.17, 8.04, 5.64], [7.15, 9.13, 9.4], [1.72, 2.82, 4.47], [0.76, 5.99, 8.47], [3.73, 7.86, 8.26], [1.55, 5.73, 2.67], [1.42, 3.25, 8.55], [3.02, 3.02, 6.83], [0.7, 7.85, 1.93], [4.21, 1.79, 3.63], [4.57, 9.33, 0.38], [2.25, 0.29, 1.24], [9.5, 9.64, 3.39], [7.13, 3.06, 7.04], [5.95, 7.81, 7.51], [6.09, 8.26, 3.36], [8.8, 2.96, 5.3], [5.65, 3.75, 3.97], [5.04, 2.92, 1.63], [1.47, 8.13, 9.28], [1.82, 7.77, 6.64], [0.15, 7.53, 4.53], [1.25, 0.79, 8.62], [9.26, 4.31, 2.99], [3.13, 0.33, 6.96], [6.4, 2.38, 9.35], [0.39, 2.07, 2.44], [7.89, 7.58, 6.02], [3.68, 5.73, 4.99], [3.43, 4.94, 0.86], [9.17, 8.41, 7.88], [3.01, 7.42, 1.36]]}}, "density": {"method": "The volume that VASP's r²SCAN gave after the learned potential's quench.", "known_error": "Against 31 measured amorphous metals it was 3% high on average, and its root-mean-square error in a change was 9%.", "g_per_cm3": 7.68}, "resistivity": {"method": "Calculated by the Kubo–Greenwood formula, in r²SCAN without spin, by our plane-wave PAW DFT code, at 500 eV on a shifted 3×3×3 mesh. The formula's delta function is broadened to a half-width of 0.1 eV at 1/e of its height. The conductivity is averaged over the axes. The structure is VASP's relaxed one, with no thermal motion, so the temperature enters only by the Fermi function. Spin–orbit coupling, localisation beyond the cell, and a real sample's impurities, voids and surfaces are left out.", "known_error": "It narrowly missed our bar on 93 measured amorphous metals with under 40% of Mn, Fe and Co. It was about 10% low on average, and the root-mean-square error of the logarithm was 26% (32% among films), against 53% for one constant. By a split made afterwards, the 71 that are based on transition metals give 21% against 28%, with 83% of clearly different pairs in the right order, where our bar is 85%. All ten that measure over 300 µΩ cm came out at 0.4 to 0.7 of that. Only one of the 93 held nitrogen, and none was a boride or phosphide of an early transition metal.", "at_300_k_microohm_cm": 149.0, "at_other_broadenings_microohm_cm": {"0.05 eV": 162.0, "0.2 eV": 148.0, "0.4 eV": 149.0}, "notes_on_the_results": {"cautions": ["Among the checked alloys that were calculated at 100 to 200 µΩ cm, one constant did as well as this method (22%), so a small difference from another such alloy may not be real."]}}, "density_of_states": {"method": "Our sums over the same levels, in r²SCAN without spin, by our plane-wave PAW DFT code, each broadened by exp(−x²/s²) with s = 0.15 eV, and counting both spins.", "known_error": "It wasn't checked against measurements. A measured Sommerfeld coefficient is larger than the bare one, by the electrons' coupling to vibrations and spins.", "at_the_fermi_level_per_ev_and_atom": 0.44}, "run_times": ["r²SCAN ground state and Kubo–Greenwood sums in our DFT code (102 atoms): 114 s on 16 vCPUs (AMD EPYC)."]}